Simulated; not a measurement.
{"material": "Li(110) on Al-ended Ti₂AlN(0001) (211 MAX structure)", "family": "metal films on conducting carbides and nitrides", "design": {"metal": "Li(110)", "substrate": "Ti2AlN(0001):Al"}, "interface": "Li(110) on Al-ended Ti₂AlN(0001) (211 MAX structure)", "metal_structure": "bcc", "model": "A clean film on a clean face, at 0 K. It is strained to a common cell with at least six of its atoms to a layer, and never to a smaller one or a multiple of that, even where the two lattices match, so it usually meets the face at many different sites. The work of adhesion is the work to part them, or twice the metal's surface energy if that is less. The contact angle follows from it by the Young–Dupré equation.", "method": "r²SCAN+rVV10 with PAW at 450 eV, in the DFT code. The learned potential PET-MAD searched for the face's reconstruction and the film's placing, and DFT relaxed the lowest that it found, with the ceramic's lower half held and the film's outer layers rigid. There is no dipole correction. Each material's crystal and surface energy, and an insulator's band edges, were calculated once beforehand, and aren't among this design's timed runs.", "check_against_measurements": {"summary": "The work of adhesion was compared with published wetting, mostly read at second hand (Samsonov 1980, Xiao 1996, Nicholas 1998, Frage 2002, and others). Nearly all is of liquid drops, whose works were divided by 0.78, the median ratio of the liquids' measured tensions to the calculated surface energies. Only six pairs on these crystals were scored, too few for a verdict. Changes between Ag, Cu, Co and Ni on TiN were 0.89 J/m² off, against 1.68 for predicting none. The one change of substrate was 2.7 J/m² off, against a single doubtful angle for Co on ZrN, so the least change is supported only for a change of metal. On TiN and TiC, Ag, Cu, Co and Sn came out 0.5 to 1.2 J/m² too high. Pairs that reacted in the laboratory or were disputed were left out, though some are allowed here, such as Co on TiC. The angle was not scored, and the height is unchecked. Those six are all on the rock salt structure. Two that were found later, Cu on Mo₂C and Ag on Ti₂SnC, were missed by 0.1 and 0.2 J/m². The second was calculated to wet fully, so its value is just twice silver's surface energy. The other structures are unchecked, as are films of Sb, Bi and compounds.", "properties": {"work of adhesion": {"bar": "missed, with an error in a change of 1.30 J/m² where at most 0.45 was allowed, on 4 independent changes where 8 were needed", "least_change_taken_as_resolved": "1.5 J/m²"}}}, "warnings": ["This face's ending names its highest atoms, or an ionic crystal's highest cation, which needn't make up its whole outer plane."], "caution": "Some of these results are doubtful; see the notes after them.", "work_of_adhesion_J_per_m2": 1.1, "work_to_part_J_per_m2": 1.9, "work_to_part_before_sides_relax_J_per_m2": 2.16, "work_to_part_by_PET_MAD_J_per_m2": 1.66, "given_back_as_sides_relax_J_per_m2": {"film": 0.24, "ceramic": 0.02}, "contact_angle_degrees": 0, "metal_surface_energy_J_per_m2": 0.55, "ceramic_surface_energy_mean_of_both_faces_J_per_m2": 2.55, "first_layer_above_highest_ceramic_atom_angstrom": 2.17, "first_layer_to_nearest_ceramic_atom": {"Li–Al": {"least_angstrom": 2.74, "mean_angstrom": 2.77, "film_atoms": 11, "film_atoms_near_the_least": 11, "near_means_within_angstrom": 0.35}, "Li–Ti": {"least_angstrom": 4.41, "mean_angstrom": 4.45, "film_atoms": 11, "film_atoms_near_the_least": 11, "near_means_within_angstrom": 0.35}, "Li–N": {"least_angstrom": 5.79, "mean_angstrom": 5.85, "film_atoms": 11, "film_atoms_near_the_least": 11, "near_means_within_angstrom": 0.35}}, "in_the_top_angstrom_of_a_cell_of_the_bare_face": "1 Al", "area_angstrom2": 91.7, "film_principal_strains": [0.0208, -0.0427], "angle_as_laid_between_film_shortest_in_plane_bond_and_face_shortest_repeat_degrees": 13.9, "k_mesh": [3, 3, 1], "crystals": ["Ti₂AlN is indexed in P63/mmc, with a = 2.971 Å, c = 13.601 Å, as DFT relaxed it. It started from the Materials Project's entry mp-4978, which PET-MAD relaxed first."], "structure_relaxed_by_PET_MAD": {"cell_angstrom": [[-8.913, 0.0, 0.0], [-0.0, -10.292, 0.0], [0.0, 0.0, 32.164]], "elements": ["Al", "Al", "Al", "Al", "Al", "Al", "Al", "Al", "Al", "Al", "Al", "Al", "Ti", "Ti", "Ti", "Ti", "Ti", "Ti", "Ti", "Ti", "Ti", "Ti", "Ti", "Ti", "N", "N", "N", "N", "N", "N", "N", "N", "N", "N", "N", "N", "Ti", "Ti", "Ti", "Ti", "Ti", "Ti", "Ti", "Ti", "Ti", "Ti", "Ti", "Ti", "Al", "Al", "Al", "Al", "Al", "Al", "Al", "Al", "Al", "Al", "Al", "Al", "Ti", "Ti", "Ti", "Ti", "Ti", "Ti", "Ti", "Ti", "Ti", "Ti", "Ti", "Ti", "N", "N", "N", "N", "N", "N", "N", "N", "N", "N", "N", "N", "Ti", "Ti", "Ti", "Ti", "Ti", "Ti", "Ti", "Ti", "Ti", "Ti", "Ti", "Ti", "Li", "Li", "Li", "Li", "Li", "Li", "Li", "Li", "Li", "Li", "Li", "Li", "Li", "Li", "Li", "Li", "Li", "Li", "Li", "Li", "Li", "Li", "Li", "Li", "Li", "Li", "Li", "Li", "Li", "Li", "Li", "Li", "Li", "Li", "Li", "Li", "Li", "Li", "Li", "Li", "Li", "Li", "Li", "Li"], "positions_angstrom": [[-7.472, -4.287, 16.865], [-5.89, -1.719, 16.845], [-7.389, -9.412, 16.86], [-5.948, -6.85, 16.865], [-4.48, -4.281, 16.863], [-2.959, -1.688, 16.828], [-4.428, -9.455, 16.844], [-2.994, -6.864, 16.862], [-1.53, -4.252, 16.868], [-8.886, -1.702, 16.862], [-1.465, -9.435, 16.848], [-8.942, -6.858, 16.864], [-5.948, -3.428, 14.603], [-4.453, -0.854, 14.602], [-5.935, -8.572, 14.602], [-4.46, -5.999, 14.61], [-2.978, -3.425, 14.599], [-1.481, -0.854, 14.597], [-2.969, -8.575, 14.601], [-1.492, -5.997, 14.61], [-0.007, -3.423, 14.608], [-7.419, -0.854, 14.605], [0.004, -8.574, 14.61], [-7.433, -6.0, 14.609], [-7.43, -2.57, 13.432], [-5.939, -10.288, 13.429], [-7.427, -7.715, 13.435], [-5.947, -5.144, 13.434], [-4.46, -2.57, 13.427], [-2.969, -10.289, 13.427], [-4.455, -7.715, 13.43], [-2.975, -5.142, 13.433], [-1.489, -2.57, 13.428], [-8.909, -10.288, 13.433], [-1.485, -7.714, 13.436], [-8.917, -5.142, 13.437], [-7.432, -4.288, 12.269], [-5.944, -1.715, 12.265], [-7.428, -9.432, 12.267], [-5.944, -6.86, 12.268], [-4.46, -4.29, 12.267], [-2.972, -1.715, 12.263], [-4.456, -9.433, 12.264], [-2.972, -6.86, 12.268], [-1.488, -4.289, 12.268], [-0.0, -1.714, 12.266], [-1.483, -9.431, 12.266], [-0.002, -6.86, 12.27], [-5.942, -3.431, 10.035], [-4.456, -0.858, 10.035], [-5.942, -8.576, 10.035], [-4.456, -6.004, 10.035], [-2.971, -3.431, 10.035], [-1.485, -0.858, 10.035], [-2.971, -8.576, 10.035], [-1.485, -6.004, 10.035], [0.0, -3.431, 10.035], [-7.427, -0.858, 10.035], [0.0, -8.576, 10.035], [-7.427, -6.004, 10.035], [-7.429, -4.287, 7.791], [-5.944, -1.714, 7.791], [-7.429, -9.433, 7.791], [-5.944, -6.86, 7.791], [-4.458, -4.287, 7.791], [-2.973, -1.714, 7.791], [-4.458, -9.433, 7.791], [-2.973, -6.86, 7.791], [-1.487, -4.287, 7.791], [-0.002, -1.714, 7.791], [-1.487, -9.433, 7.791], [-0.002, -6.86, 7.791], [-7.43, -2.571, 6.629], [-5.944, -10.29, 6.629], [-7.43, -7.717, 6.629], [-5.944, -5.144, 6.629], [-4.459, -2.571, 6.629], [-2.973, -10.29, 6.629], [-4.459, -7.717, 6.629], [-2.973, -5.144, 6.629], [-1.488, -2.571, 6.629], [-0.002, -10.29, 6.629], [-1.488, -7.717, 6.629], [-0.002, -5.144, 6.629], [-5.944, -3.429, 5.5], [-4.458, -0.856, 5.5], [-5.944, -8.574, 5.5], [-4.458, -6.002, 5.5], [-2.973, -3.429, 5.5], [-1.487, -0.856, 5.5], [-2.973, -8.574, 5.5], [-1.487, -6.002, 5.5], [-0.002, -3.429, 5.5], [-7.429, -0.856, 5.5], [-0.002, -8.574, 5.5], [-7.429, -6.002, 5.5], [-10.403, -11.126, 19.121], [-8.825, -8.604, 19.125], [-7.469, -6.036, 19.131], [-6.082, -13.74, 19.146], [-7.31, -11.087, 19.102], [-5.805, -8.57, 19.125], [-4.444, -5.985, 19.152], [-3.185, -13.568, 19.157], [-2.845, -8.575, 19.112], [-10.413, -5.941, 19.12], [-9.024, -13.651, 19.142], [-10.779, -12.686, 21.76], [-10.112, -9.792, 21.738], [-9.341, -7.005, 21.698], [-8.375, -14.598, 21.737], [-7.736, -11.767, 21.755], [-6.94, -8.912, 21.74], [-6.029, -6.12, 21.691], [-5.199, -13.592, 21.819], [-4.39, -10.858, 20.978], [-3.681, -7.946, 21.752], [-2.842, -5.118, 21.675], [-9.366, -11.777, 24.207], [-8.556, -8.97, 24.207], [-7.746, -6.163, 24.207], [-6.936, -13.648, 24.207], [-6.125, -10.841, 24.207], [-5.315, -8.034, 24.207], [-4.505, -5.227, 24.207], [-3.694, -12.712, 24.207], [-2.884, -9.905, 24.207], [-10.987, -7.099, 24.207], [-10.176, -14.583, 24.207], [-10.987, -12.244, 26.664], [-10.177, -9.438, 26.664], [-9.366, -6.631, 26.664], [-8.556, -14.116, 26.664], [-7.746, -11.309, 26.664], [-6.936, -8.502, 26.664], [-6.125, -5.695, 26.664], [-5.315, -13.18, 26.664], [-4.505, -10.373, 26.664], [-3.694, -7.566, 26.664], [-2.884, -4.76, 26.664]]}, "structure_relaxed_by_DFT": {"cell_angstrom": [[-8.913, 0.0, 0.0], [-0.0, -10.292, 0.0], [0.0, 0.0, 32.164]], "elements": ["Al", "Al", "Al", "Al", "Al", "Al", "Al", "Al", "Al", "Al", "Al", "Al", "Ti", "Ti", "Ti", "Ti", "Ti", "Ti", "Ti", "Ti", "Ti", "Ti", "Ti", "Ti", "N", "N", "N", "N", "N", "N", "N", "N", "N", "N", "N", "N", "Ti", "Ti", "Ti", "Ti", "Ti", "Ti", "Ti", "Ti", "Ti", "Ti", "Ti", "Ti", "Al", "Al", "Al", "Al", "Al", "Al", "Al", "Al", "Al", "Al", "Al", "Al", "Ti", "Ti", "Ti", "Ti", "Ti", "Ti", "Ti", "Ti", "Ti", "Ti", "Ti", "Ti", "N", "N", "N", "N", "N", "N", "N", "N", "N", "N", "N", "N", "Ti", "Ti", "Ti", "Ti", "Ti", "Ti", "Ti", "Ti", "Ti", "Ti", "Ti", "Ti", "Li", "Li", "Li", "Li", "Li", "Li", "Li", "Li", "Li", "Li", "Li", "Li", "Li", "Li", "Li", "Li", "Li", "Li", "Li", "Li", "Li", "Li", "Li", "Li", "Li", "Li", "Li", "Li", "Li", "Li", "Li", "Li", "Li", "Li", "Li", "Li", "Li", "Li", "Li", "Li", "Li", "Li", "Li", "Li"], "positions_angstrom": [[-7.478, -4.286, 16.845], [-5.903, -1.701, 16.872], [-7.406, -9.409, 16.841], [-5.947, -6.818, 16.847], [-4.479, -4.295, 16.843], [-2.98, -1.7, 16.864], [-4.432, -9.438, 16.882], [-2.979, -6.828, 16.845], [-1.502, -4.263, 16.841], [-8.898, -1.71, 16.833], [-1.443, -9.437, 16.841], [-8.923, -6.874, 16.851], [-5.949, -3.424, 14.6], [-4.454, -0.85, 14.606], [-5.933, -8.567, 14.602], [-4.456, -5.994, 14.591], [-2.976, -3.422, 14.598], [-1.486, -0.854, 14.594], [-2.964, -8.569, 14.603], [-1.483, -5.996, 14.596], [-0.005, -3.423, 14.586], [-7.422, -0.851, 14.598], [0.006, -8.574, 14.588], [-7.431, -5.998, 14.595], [-7.428, -2.566, 13.44], [-5.938, -10.284, 13.447], [-7.422, -7.714, 13.442], [-5.944, -5.139, 13.442], [-4.46, -2.566, 13.447], [-2.969, -10.285, 13.446], [-4.451, -7.713, 13.444], [-2.971, -5.139, 13.442], [-1.489, -2.568, 13.438], [-8.909, -10.288, 13.441], [-1.483, -7.713, 13.443], [-8.913, -5.14, 13.438], [-7.426, -4.282, 12.263], [-5.941, -1.708, 12.266], [-7.423, -9.428, 12.265], [-5.939, -6.855, 12.264], [-4.457, -4.28, 12.265], [-2.973, -1.708, 12.266], [-4.454, -9.428, 12.267], [-2.969, -6.855, 12.265], [-1.487, -4.282, 12.262], [0.0, -1.709, 12.262], [-1.485, -9.428, 12.264], [0.002, -6.856, 12.263], [-5.942, -3.431, 10.035], [-4.456, -0.858, 10.035], [-5.942, -8.576, 10.035], [-4.456, -6.004, 10.035], [-2.971, -3.431, 10.035], [-1.485, -0.858, 10.035], [-2.971, -8.576, 10.035], [-1.485, -6.004, 10.035], [0.0, -3.431, 10.035], [-7.427, -0.858, 10.035], [0.0, -8.576, 10.035], [-7.427, -6.004, 10.035], [-7.429, -4.287, 7.791], [-5.944, -1.714, 7.791], [-7.429, -9.433, 7.791], [-5.944, -6.86, 7.791], [-4.458, -4.287, 7.791], [-2.973, -1.714, 7.791], [-4.458, -9.433, 7.791], [-2.973, -6.86, 7.791], [-1.487, -4.287, 7.791], [-0.002, -1.714, 7.791], [-1.487, -9.433, 7.791], [-0.002, -6.86, 7.791], [-7.43, -2.571, 6.629], [-5.944, -10.29, 6.629], [-7.43, -7.717, 6.629], [-5.944, -5.144, 6.629], [-4.459, -2.571, 6.629], [-2.973, -10.29, 6.629], [-4.459, -7.717, 6.629], [-2.973, -5.144, 6.629], [-1.488, -2.571, 6.629], [-0.002, -10.29, 6.629], [-1.488, -7.717, 6.629], [-0.002, -5.144, 6.629], [-5.944, -3.429, 5.5], [-4.458, -0.856, 5.5], [-5.944, -8.574, 5.5], [-4.458, -6.002, 5.5], [-2.973, -3.429, 5.5], [-1.487, -0.856, 5.5], [-2.973, -8.574, 5.5], [-1.487, -6.002, 5.5], [-0.002, -3.429, 5.5], [-7.429, -0.856, 5.5], [-0.002, -8.574, 5.5], [-7.429, -6.002, 5.5], [-10.361, -11.146, 19.03], [-8.871, -8.59, 19.076], [-7.475, -6.001, 19.071], [-6.02, -13.765, 19.059], [-7.437, -11.101, 19.017], [-5.921, -8.473, 19.025], [-4.446, -6.008, 19.08], [-3.014, -13.745, 19.057], [-2.855, -8.514, 19.015], [-10.372, -5.973, 19.059], [-8.966, -13.657, 19.057], [-10.978, -12.627, 21.654], [-10.074, -9.838, 21.632], [-9.275, -7.084, 21.653], [-8.5, -14.58, 21.68], [-7.815, -11.803, 21.674], [-6.841, -9.024, 21.653], [-6.018, -6.055, 21.663], [-5.184, -13.361, 21.719], [-4.448, -11.067, 19.344], [-3.738, -8.22, 21.657], [-2.842, -5.241, 21.659], [-9.368, -11.826, 24.173], [-8.558, -9.019, 24.173], [-7.748, -6.212, 24.173], [-6.938, -13.697, 24.173], [-6.127, -10.89, 24.173], [-5.317, -8.084, 24.173], [-4.507, -5.277, 24.173], [-3.697, -12.762, 24.173], [-2.886, -9.955, 24.173], [-10.989, -7.148, 24.173], [-10.179, -14.633, 24.173], [-10.989, -12.294, 26.63], [-10.179, -9.487, 26.63], [-9.368, -6.68, 26.63], [-8.558, -14.165, 26.63], [-7.748, -11.358, 26.63], [-6.938, -8.551, 26.63], [-6.127, -5.744, 26.63], [-5.317, -13.229, 26.63], [-4.507, -10.422, 26.63], [-3.697, -7.616, 26.63], [-2.886, -4.809, 26.63]]}, "work_of_adhesion_is_capped": "The calculated work to part is larger than the metal's own work of cohesion, so the work of adhesion is the latter. The work to part is the interface's, and a margin of under about 0.1 J/m² doesn't settle which would break first.", "notes_on_the_results": {"warnings": ["The first layer's atoms have moved sideways against one another by 1.1 Å in rms, so that layer has turned or rearranged under the rest of the film, and the results are for that structure. In PET-MAD this placing takes 1.66 J/m² to part, against a median of 1.66 for all 16."]}, "run_times": ["search of a film's placings with PET-MAD (140 atoms): 174 s on 16 vCPUs (AMD EPYC).", "r²SCAN+rVV10 relaxation of a slab, 6 runs (44 to 140 atoms): 35 to 2,110 s each on 16 vCPUs (AMD EPYC, Intel Xeon)."]}